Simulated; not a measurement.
{"property": "binding of a point defect to a dislocation", "host": "Si", "host_structure": "diamond-cubic", "dislocation": "perfect 60° dislocation", "burgers_vector": "1/2⟨110⟩, 3.85 Å long", "line": "⟨110⟩", "glide_plane": "{111}", "form": "glide set, with a 5/7 ring and its core atoms paired along the line (rings as seen along the line)", "defect": "interstitial Ca", "series": ["Interstitials at the perfect 60° dislocation (glide set) in Si, by defect", "Interstitial Ca at the dislocations of Si, by dislocation", "Interstitial Ca at the perfect 60° dislocation (glide set) in diamond-cubic elements, by host"], "definition": "The defect's energy in the perfect crystal less that at its best place found at the core, each over the same cell without it, so that a positive value means attraction. The defect is defined by the atoms added and removed, and may take any shape. The main value has the Fermi level at the middle of each method's own gap, and on each side the charge that HSE06 makes stable there, among those found. The cores' own bands keep their filling.", "cell": "A periodic cell of 576 atoms, 15.4 Å long along the line, has two straight dislocations of opposite sign. Each lies 18 Å from the nearest other, and the cell was strained to cancel its mean stress, except along the line. They were begun undissociated, and the cell is too small for widely split partials. One dislocation takes the defect.", "method": "Plane-wave PAW DFT in our DFT code, at 0 K, with no vibrations or spin–orbit coupling. Every run has a cutoff of 330 eV (the middle of its fade, and below the program's default for many elements) and Gaussian smearing of 0.01 eV. r²SCAN relaxed the structures, at its own lattice. The values in HSE06 and a dielectric-dependent r²SCAN hybrid (8.5% exact exchange, which is 1/ε∞ in r²SCAN) are single points on those. Each supercell's energy follows our DFT code's search for lower electronic states, magnetic ones included. The reference is a perfect supercell of 576 atoms with the same length along the line. Forces are under 0.02 eV/Å, at the k-point (¼, ¼, ¼). Charged cells have Kumagai and Oba's correction, with r²SCAN's static permittivity (a mean of 11.7), and the two cells are aligned by the potential at the atoms farthest from the cores. A charge counts only where our own test finds its carriers bound to the defect, and not spread through the cell or along a core. A carrier that only a hybrid's own relaxation would trap is missed.", "search": "At the core the learned potential PET-MAD made 96 relaxations, from unlike hollows and other places and from random leaps. At each charge of the main search another learned potential relaxed 76 starts. In 40 more in all, the interstitial had changed places with a near atom. DFT relaxed 5 structures: the lowest of those, and at other charges its own lowest. The perfect crystal was searched likewise, with 7 in DFT.", "known_errors": "This kind of calculation missed its small check against measurements. In Si, r²SCAN binds neutral O 44% and neutral B 90% more strongly than measured, and neutral Au 53% more weakly, though measurements average over sites. A weaker check of sites, mostly against images of nitride alloys, passed with 9 of 10: in eight cases in GaN, AlN and diamond (four from one experiment) r²SCAN puts the solute on the observed side of the core, as its size alone would, and in GaN it picks the dislocation that gathers more Al, but not the one that gathers more Mg. Binding energies in other hosts, and the charge levels, are unchecked. In 15 repeats, a cell with 1.8 times the atoms changed r²SCAN's binding by 0.025 eV (3%) on average, and by up to 0.08 eV (20%) for a charged dopant in GaAs. In 5, a longer line changed it by 0.016 eV (1%) on average. In 29 random cases, two searches from different seeds, one twice as wide and neither with exchanges of atoms, gave main values within 0.05 eV in 25. For a vacancy and an interstitial in SiC they differed by 0.6 and 0.7 eV (19 and 66%). In 6 cases the energy at some charge differed by over 0.1 eV, so the other charges and the levels are less sure. On 67 bindings in 14 semiconductors, r²SCAN in VASP differed by 0.024 eV (2%) on average, and at most by 0.18 eV (43%), for Cu in InP. That leaves out five in which VASP ended in another spin state, and those in which it gave no value. In 58 tests of r²SCAN, PBEsol and RPBE on small cells, these settings gave forces within 0.5% of those at 600 eV with the default cores.", "doubts": ["Some of these results are doubtful; see the notes after them."], "charge": {"at_the_core": 2, "in_the_perfect_crystal": 2}, "binding_energy_eV": {"r²SCAN": 2.92, "HSE06": 2.83, "dielectric-dependent r²SCAN hybrid": 2.93}, "agreement": "All find attraction. They span 0.10 eV, or 3% of their mean size.", "by_charge": {"+2": {"r²SCAN at the core": "12 Si at 2.84–3.36 Å, 0.0 μB", "r²SCAN in the perfect crystal": "10 Si at 2.58–2.84 Å, 0.0 μB", "binding_eV": {"r²SCAN": 2.92, "HSE06": 2.83}}, "+1": {"r²SCAN at the core": "leaves electrons in a band", "r²SCAN in the perfect crystal": "10 Si at 2.57–2.84 Å, 1.0 μB"}, "0": {"r²SCAN at the core": "leaves electrons in a band", "r²SCAN in the perfect crystal": "8 Si at 2.75–3.09 Å, 0.0 μB, and metastable, as freeing carriers to a band gains 0.30 eV"}}, "charge_levels": {"about": "Transitions between the charges that count, in eV above the perfect crystal's valence edge, so with no shallow, hydrogen-like ones. HSE06 has only the charges that r²SCAN makes stable in or near its gap, at the core or in the crystal. The core's are given only within the window in which the clean core stays neutral, as judged by the clean array's bands and by opening a bond to trap two carriers.", "r²SCAN": {"crystal's_gap": 0.77, "in_the_perfect_crystal": {"+2/+1": 0.57}, "window": [0.21, 0.34], "at_the_core": "none found", "binding_eV_with_the_Fermi_level_at_the_window's_ends": [2.92, 2.92]}, "HSE06": {"crystal's_gap": 1.15, "in_the_perfect_crystal": {"+2/+1": 0.92}, "window": [0.23, 0.73], "at_the_core": "none found", "binding_eV_with_the_Fermi_level_at_the_window's_ends": [2.83, 2.83]}}, "by_place": {"about": "r²SCAN's binding at each unlike place that it relaxed, with the charge +2 there and in the perfect crystal.", "columns": ["x from the core's middle (Å)", "y", "the clean site's volume (% over the crystal's)", "nearest atoms", "binding (eV)"], "rows": [[-0.4, -0.8, 6.6, "12 Si at 2.84–3.36 Å", 2.92], [0.4, -1.8, 9.1, "10 Si at 2.68–3.14 Å", 2.03], [0.5, -1.9, 6.7, "11 Si at 2.72–3.26 Å", 2.02]]}, "structures_in_r²SCAN": {"about": "Of the main states. Atoms are given in Å from the guest, with z along the line, and at the core y normal to {111}. The crystal's nearest neighbours are 2.36 Å apart. An interstitial's clean site is the six nearest atoms of the clean cell. A Löwdin charge depends on its basis, and suits only a comparison of the two places.", "clean_core": {"period_ang": 7.7, "in_7.70_ang_of_line": {"rings_of_3_4_5_or_7_atoms": {"5": 5, "7": 6}, "atoms_without_their_four_usual_neighbours": {}}, "shortest_and_longest_bonds_ang": {"Si–Si": [2.28, 2.54]}, "least_and_greatest_bond_angle_deg": [91, 138]}, "at_the_core": {"ang_from_the_core's_middle": 0.9, "side": "away from the extra half-plane (stretched)", "clean_site's_Voronoi_volume_percent_over_the_crystal's": 6.6, "electron's_potential_energy_at_the_clean_site_over_the_far_atoms'_eV": -0.16, "nearest_atoms": "12 Si at 2.84–3.36 Å", "host_atoms_that_moved_over_0.3_bonds": 0, "Lowdin_charge_e": 1.76, "moment_added_to_the_cell_muB": 0.0, "charge_correction_eV": 0.27, "atoms": ["Ca 0.00 0.00 0.00", "Si -2.07 0.12 1.94", "Si 2.07 1.20 -1.67", "Si -0.16 1.35 2.62", "Si -2.05 0.15 -2.13", "Si 2.95 0.15 0.33", "Si -0.15 -2.96 0.13", "Si -0.15 1.37 -2.77", "Si 2.34 -2.22 0.32", "Si -1.45 -2.20 -1.88", "Si -3.15 0.94 -0.17", "Si -1.44 -2.22 2.03", "Si 2.14 1.09 2.35", "Si -0.50 3.42 1.45"]}, "in_the_perfect_crystal": {"nearest_atoms": "10 Si at 2.58–2.84 Å", "host_atoms_that_moved_over_0.3_bonds": 0, "Lowdin_charge_e": 1.78, "moment_added_to_the_cell_muB": 0.0, "charge_correction_eV": 0.28, "atoms": ["Ca 0.00 0.00 0.00", "Si 1.22 -0.86 2.10", "Si 1.22 -0.86 -2.10", "Si 0.00 2.58 0.00", "Si -2.43 -0.86 0.00", "Si -2.31 1.63 0.00", "Si 1.16 1.63 2.00", "Si 1.16 1.63 -2.00", "Si -1.15 -1.64 2.00", "Si -1.15 -1.64 -2.00", "Si 2.32 -1.64 0.00"]}}, "notes_on_the_results": {"doubts": ["In r²SCAN the clean cell would itself take up charge at that Fermi level, so the neutral line isn't the true reference there."]}, "run_times": ["r²SCAN relaxation of the host alone in the dipole's cell, with a search for lower electronic states, in our DFT code (576 atoms): 521 s on 32 vCPUs (Intel Xeon).", "a search of a defect's sites and shapes, with the learned potential PET-MAD, 2 runs (576 atoms): 355 to 465 s each on 16 vCPUs (AMD EPYC, Intel Xeon).", "r²SCAN relaxation of the defect in the dipole's cell, with a search for lower electronic states, in our DFT code, 5 runs (577 atoms): 25 to 49 s each on one H100.", "relaxations with a learned potential, and not DFT, 9 runs (577 atoms): 4 to 21 s each on one shared H100.", "HSE06 single point of the defect in the dipole's cell, with a search for lower electronic states, in our DFT code (577 atoms): 47 s on one H100.", "HSE06 single point of the host alone in the dipole's cell, with a search for lower electronic states, in our DFT code (576 atoms): 46 s on one H200.", "r²SCAN relaxation of carriers that the clean core traps, in the dipole's cell, with a search for lower electronic states, in our DFT code, 2 runs (576 atoms): 480 to 506 s each on 32 vCPUs (AMD EPYC).", "dielectric-dependent r²SCAN hybrid single point of the defect in the dipole's cell, with a search for lower electronic states, in our DFT code (577 atoms): 65 s on one H100.", "dielectric-dependent r²SCAN hybrid single point of the host alone in the dipole's cell, with a search for lower electronic states, in our DFT code (576 atoms): 60 s on one H200.", "r²SCAN relaxation of the host alone in the perfect supercell, with a search for lower electronic states, in our DFT code (576 atoms): 321 s on 32 vCPUs (AMD EPYC).", "r²SCAN relaxation of the defect in the perfect supercell, with a search for lower electronic states, in our DFT code, 7 runs (577 atoms): 25 to 145 s each on one H100.", "HSE06 single point of the defect in the perfect supercell, with a search for lower electronic states, in our DFT code, 3 runs (577 atoms): 47 to 63 s each on one H100.", "HSE06 single point of the host alone in the perfect supercell, with a search for lower electronic states, in our DFT code (576 atoms): 47 s on one H100.", "dielectric-dependent r²SCAN hybrid single point of the defect in the perfect supercell, with a search for lower electronic states, in our DFT code (577 atoms): 62 s on one H100.", "dielectric-dependent r²SCAN hybrid single point of the host alone in the perfect supercell, with a search for lower electronic states, in our DFT code (576 atoms): 56 s on one H200."]}